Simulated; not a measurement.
{"formula": "SrMgIrO6", "space_group": "P312", "property": "electric field gradients and quadrupole couplings", "method": {"name": "r²SCAN", "program": "dft", "known_error": "These runs use the DFT code's usual PAW data, as the ground state did."}, "notes": ["The gradients are for atoms at rest. Vzz is the tensor's principal value of largest size. A coupling is the size of eQVzz/h, for the isotope's tabulated quadrupole moment Q (Stone, IAEA, INDC(NDS)-0833, 2021).", "Spin–orbit coupling is left out, which can move the gradients at and beside Ir. In our tests it moved some heavy elements' by next to nothing, and Bi's in Bi₂Se₃ by over half.", "The gradients are those of the magnetic state, whose order, uneven filling of the orbitals or slight distortion can give a site a gradient or an asymmetry that the structure's symmetry forbids. Where it makes a site's atoms differ, the largest is given. An NQR line leaves out the hyperfine field of that order, which would split it.", "The gradient at Ir depends on how its open d shell is filled, which spin–orbit coupling, left out here, can change. In our tests on four salts of Fe with nearly degenerate d orbitals, the splittings were mostly 1.6 to 3 times too large.", "The remaining notes are on the crystal's structure and ground state.", "Without a U, r²SCAN can turn an insulating oxide or halide with moments into a metal.", "The magnetic orders were compared without spin–orbit coupling, which is strong on Ir, and can change which is lowest.", "r²SCAN can give a metal moments that are too large, or that the real one lacks, and can choose the wrong order."], "caution": "Some of these results are doubtful; see the notes after them.", "values": {"sites": {"Sr": {"Vzz_1e21_V_per_m2": -3.39, "asymmetry": 0.0, "isotope": "87Sr", "quadrupole_coupling_size_MHz": 25.0, "highest_NQR_line_MHz": 4.17}, "Mg": {"Vzz_1e21_V_per_m2": 0.26, "asymmetry": 0.0, "isotope": "25Mg", "quadrupole_coupling_size_MHz": 1.25, "highest_NQR_line_MHz": 0.376}, "Ir": {"Vzz_1e21_V_per_m2": -6.49, "asymmetry": 0.0, "Vzz_axis": "along c", "isotope": "191Ir", "quadrupole_coupling_size_MHz": 128, "highest_NQR_line_MHz": 64.0}, "O": {"Vzz_1e21_V_per_m2": -6.79, "asymmetry": 0.73, "isotope": "17O", "quadrupole_coupling_size_MHz": 4.2, "highest_NQR_line_MHz": 1.16}}}, "structure": {"cell": {"a": 5.207, "c": 5.3}, "sites": [["Sr", "1a", 0, 0, 0], ["Mg", "1d", "1/3", "2/3", 0.5], ["Ir", "1f", "2/3", "1/3", 0.5], ["O", "6l", 0.387, 0.0261, 0.7005]], "relaxed_in": "r²SCAN", "starting_structure": "a calculated one from the Alexandria database"}, "ground_state": {"method": "r²SCAN", "program": "dft", "energy_above_hull_meV_per_atom": 167, "magnetic_order": "ferromagnetic", "kind_of_order_is_decided_in_this_method": false}, "notes_on_the_results": {"notes": ["By Löwdin's projections in the DFT code, Ir's d orbitals hold 6.34 electrons, and dxy + dx²−y² − (dxz + dyz)/2 − dz² is −0.06, with z along the axis of Vzz. These counts move charge from anions to cations, so they compare only between sites with like neighbours, and to about 0.03 electron. A positive imbalance makes Vzz more positive, but uneven p orbitals, which aren't counted, often outweigh it.", "The gradient at Ir is less sure than the known error says.", "At Sr, Mg and O, a coarser mesh of k-points may change the gradient by up to a quarter, or by 0.04 × 10²¹ V/m² where it is small.", "The remaining notes are on the crystal's structure and ground state.", "The magnetic order is undecided, since the lowest states are too close to rank with confidence.", "The Ir ions lie on a symmetry axis and, by a rough count from the net moment, may have their d level partly filled. Uniform strains that split it led to no clearly lower state, but no run started from a Jahn–Teller distortion that alternates from ion to ion. So r²SCAN could have missed a gap that needs such a distortion, or an order of the orbitals or charges.", "Spin–orbit coupling takes the ground state's density of states at the Fermi level from 0.30 to 0.40 per eV per atom."]}, "run_times": {"this_property": ["r²SCAN single point with electric field gradients (9 atoms, 16×16×16 k-mesh, spin-polarised): 51 s on 16 vCPUs (Intel Xeon).", "r²SCAN single point with electric field gradients on a coarser k-mesh as a check (9 atoms, 12×12×12 k-mesh, spin-polarised): 2.7 min on 4 vCPUs (Intel Xeon).", "r²SCAN single point (9 atoms, 1,440 k-points, spin-polarised): 44 s on 16 vCPUs (AMD EPYC).", "Together these used 36 vCPU-minutes."]}}